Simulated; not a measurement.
{"material": "amorphous SiO₂/largely crystalline HfO₂ with an oxide layer of 75% Ge and 25% Ca", "family": "dipole layers between amorphous silica and largely crystalline hafnia", "design": {"dopant": "Ge", "codopant": "Ca", "share": 25}, "added_cations_1e14_per_cm2": {"Ca": 1.81, "Ge": 5.44}, "method": "Learned potentials made this structure. NEP89 quenched the two films, and PET-MAD relaxed them, and then, with every mass set to 25 u, melted the middle of the stack at 5000 K, held it at 3200 K for 4.5 ps, cooled it to 1400 K in 9 ps and then to 100 K, and relaxed it. r²SCAN at 500 eV (PAW, Γ point, dipole correction) then relaxed it for up to 12 steps, towards 0.12 eV/Å. Atoms tagged 0 stayed where the potentials put them, and those tagged 2 moved as one body. The undoped stacks' and crystalline oxides' values were calculated beforehand in the DFT code, with the same PAW files. A threshold shift is the vacuum step of a blank, which is the same stack with a layer of HfO₂, less this stack's.", "check_against_measurements": "This method missed its check: for six elements, differences between mean shifts were 0.32 V off, where 0.25 was allowed and predicting no change gives 0.44. That supports a large change's direction, and not its size. The other quantities are unchecked. No measured shift was compared for Ca. No measured shift was compared for Ge.", "limits": "There is no silicon channel, gate metal or fixed charge, and the layer was put at the interface by hand. The potentials have no explicit long-range electrostatics. PET-MAD's energies favour large dipoles more than r²SCAN's do, so it probably exaggerates differences between layers. The slab's free faces can set its gap. The melt's height is fixed by an assumed volume for each oxide, which the added thickness mostly repeats.", "note": "This is one small glass. Its step scatters from glass to glass by 0.6 to 1.2 V, depending on the layer, so only the mean of many is a prediction. A state's shares are as the DFT code divides it among the atoms, and another division would give other shares.", "zero_of_the_shifts": "The blank only adds HfO₂ to HfO₂, which should shift nothing, yet its vacuum step lies 0.26 ± 0.05 V from that of the stack with no layer, for an unknown cause. So the zero of these shifts is unsure by about that much, and those from the blank were mostly more negative than the measured ones. This layer's mean shift is negative from the blank and positive from the stack with no layer, so the calculation doesn't show which way it moves a threshold.", "threshold_shift_of_all_cells_V": {"mean": -0.26, "standard_error": 0.087, "cells": 128, "mean_from_the_stack_with_no_layer": 0.005}, "r2SCAN": {"vacuum_step_hafnia_less_silica_eV": -2.346, "slab_gap_eV": 3.782, "highest_filled_state_shares": {"Si": 0.04, "O": 0.95, "Hf": 0.0, "Ge": 0.01, "Ca": 0.0}, "lowest_empty_state_shares": {"Si": 0.01, "O": 0.57, "Hf": 0.25, "Ge": 0.14, "Ca": 0.02}, "threshold_shift_V": 0.494, "largest_force_left_eV_per_angstrom": 0.106, "dopants": {"Ca": {"effective_coordination_number": 5.83, "oxygen_bond_angstrom": 2.405, "share_of_its_oxygens_on_Si": 0.27, "share_of_its_oxygens_on_Hf": 0.73}, "Ge": {"effective_coordination_number": 4.31, "oxygen_bond_angstrom": 1.785, "share_of_its_oxygens_on_Si": 0.5, "share_of_its_oxygens_on_Hf": 0.54}}, "Si_O_Si_bridges": 40, "oxygens_on_one_Si": 16, "O_O_bonds": 0}, "structure_from_the_learned_potentials": {"cell_angstrom": [10.5, 10.5, 29.0], "elements": "Si Si Si O O O O O Si O O O O O O O O O Si O Si O O O Si O O O O O Si O Si O O Si Si O Si Si Si O O O Si O O O Si O O Si O Si Si O O O O O O O O Si O O O Si Si O Si Si Hf O O Hf Hf O Hf O O O O O O Hf O Hf O Hf Hf O O Hf Hf O O O O Hf O O Hf O O O O Hf Hf Hf O Hf O O O O O Hf O O O O O Hf O Hf Hf O Hf O O O Hf O Hf O O O O O Hf O O O Ge Ge O O O O O Ge Ge O O O O Ca O O O O Ca O Ge Ge", "tags": "1010001100100101101101001010101101011000111101100110110100011001010110001221222122211212222212121222111211211122111121211121212211112222212111211111111111111111111111", "positions_angstrom": [[6.634, 8.116, 10.928], [5.356, 6.507, 5.911], [5.33, 1.941, 9.269], [4.18, 5.397, 5.75], [1.628, 4.806, 5.679], [1.114, 8.47, 7.845], [4.179, 2.913, 9.912], [6.98, 3.924, 10.667], [8.049, 5.33, 6.123], [6.78, 2.412, 8.576], [9.904, 9.207, 12.563], [6.089, 2.103, 6.059], [2.906, 4.525, 7.974], [3.181, 3.074, 12.256], [0.042, 10.028, 6.047], [9.101, 3.929, 12.105], [6.999, 6.506, 10.945], [6.75, 5.894, 5.318], [3.41, 5.495, 9.16], [7.892, 9.118, 10.813], [1.043, 8.726, 6.253], [5.595, 8.259, 9.688], [2.514, 9.02, 5.694], [9.442, 9.755, 8.379], [0.082, 1.718, 9.62], [4.476, 9.098, 7.597], [5.724, 8.279, 12.251], [7.927, 3.803, 6.632], [5.696, 1.006, 10.549], [8.487, 1.21, 6.828], [8.594, 3.858, 10.558], [1.459, 2.402, 10.237], [0.017, 8.71, 9.003], [2.076, 6.342, 15.037], [3.513, 2.834, 6.038], [9.487, 1.776, 14.37], [0.876, 8.974, 11.96], [0.571, 7.324, 5.593], [4.574, 1.642, 6.411], [4.758, 7.742, 8.431], [2.775, 3.27, 10.676], [10.014, 0.504, 10.542], [7.189, 0.31, 12.583], [4.658, 0.12, 12.913], [0.358, 5.767, 6.032], [9.284, 2.694, 9.707], [0.933, 8.857, 10.35], [5.62, 6.753, 7.494], [9.351, 6.058, 8.558], [2.54, 4.868, 10.379], [9.106, 5.133, 9.795], [4.083, 9.208, 6.017], [4.979, 5.413, 9.633], [1.262, 6.361, 13.665], [9.804, 0.37, 7.251], [9.621, 7.432, 9.301], [4.896, 7.964, 5.292], [0.142, 5.61, 7.653], [4.504, 1.344, 8.015], [7.562, 6.371, 17.874], [1.411, 7.624, 12.714], [0.369, 1.413, 7.955], [4.37, 0.25, 5.593], [6.015, 5.231, 10.866], [9.456, 5.36, 5.296], [1.427, 4.98, 12.745], [3.315, 7.041, 8.598], [5.817, 1.035, 12.174], [4.536, 3.67, 12.969], [8.207, 6.273, 7.444], [3.06, 4.377, 6.351], [7.349, 2.369, 7.04], [8.538, 4.99, 19.126], [9.907, 5.218, 23.652], [6.411, 8.025, 23.707], [1.233, 0.505, 16.315], [1.161, 9.176, 23.276], [9.909, 10.468, 23.653], [8.158, 3.925, 23.281], [6.155, 6.221, 20.025], [1.159, 7.706, 21.886], [1.158, 5.181, 21.694], [2.908, 5.218, 23.647], [4.618, 5.865, 17.715], [10.386, 3.968, 19.385], [2.909, 1.342, 22.177], [2.909, 1.051, 19.968], [8.161, 9.175, 23.28], [6.406, 2.775, 23.708], [6.408, 1.339, 22.183], [1.159, 3.926, 23.275], [8.157, 2.454, 21.894], [6.096, 0.088, 15.167], [2.91, 6.592, 22.177], [1.262, 5.477, 19.628], [4.668, 10.431, 21.695], [2.511, 0.861, 14.896], [2.91, 8.028, 23.703], [4.664, 5.182, 21.696], [4.66, 3.926, 23.278], [6.978, 8.784, 17.055], [3.007, 6.401, 20.102], [1.208, 2.265, 19.49], [8.16, 7.705, 21.891], [9.119, 4.276, 17.137], [6.332, 1.206, 20.018], [8.158, 5.178, 21.697], [4.428, 4.962, 19.598], [5.757, 8.852, 14.081], [6.051, 7.657, 18.611], [4.662, 7.706, 21.889], [9.907, 1.34, 22.18], [1.374, 9.227, 17.207], [10.157, 5.871, 14.123], [5.506, 7.073, 15.441], [7.654, 1.056, 17.751], [8.158, 10.429, 21.698], [8.25, 0.12, 19.61], [6.408, 5.216, 23.654], [9.294, 9.233, 18.818], [5.206, 0.8, 17.765], [7.292, 5.178, 15.259], [1.158, 10.431, 21.693], [5.3, 5.145, 15.902], [9.912, 8.027, 23.703], [7.839, 7.164, 15.844], [4.663, 9.176, 23.278], [1.157, 2.455, 21.886], [0.022, 7.957, 18.019], [6.533, 9.239, 19.696], [9.912, 1.274, 20.027], [9.961, 6.578, 19.783], [6.41, 6.589, 22.181], [4.66, 2.456, 21.888], [9.908, 6.59, 22.179], [6.41, 10.466, 23.656], [2.91, 10.468, 23.646], [1.258, 1.975, 17.572], [2.907, 2.778, 23.701], [4.817, 3.182, 18.947], [4.624, 10.404, 19.559], [7.468, 3.428, 19.222], [9.91, 2.777, 23.705], [1.388, 6.394, 17.847], [6.264, 2.352, 18.478], [3.105, 10.265, 13.682], [2.492, 3.888, 19.529], [8.091, 2.402, 14.961], [5.658, 2.504, 12.833], [1.952, 10.124, 12.404], [10.5, 3.136, 14.453], [7.882, 3.687, 16.081], [10.357, 4.343, 13.165], [10.02, 0.696, 15.45], [6.293, 3.383, 16.81], [4.297, 8.737, 18.474], [3.683, 8.887, 14.599], [0.578, 5.029, 16.194], [5.129, 4.98, 12.205], [9.73, 7.313, 16.403], [9.454, 1.287, 12.883], [4.338, 4.143, 14.52], [3.137, 7.714, 16.557], [7.65, 8.298, 14.35], [6.53, 10.5, 16.788], [8.812, 10.387, 11.813]]}, "structure_after_r2SCAN": {"cell_angstrom": [10.5, 10.5, 29.0], "elements": "Si Si Si O O O O O Si O O O O O O O O O Si O Si O O O Si O O O O O Si O Si O O Si Si O Si Si Si O O O Si O O O Si O O Si O Si Si O O O O O O O O Si O O O Si Si O Si Si Hf O O Hf Hf O Hf O O O O O O Hf O Hf O Hf Hf O O Hf Hf O O O O Hf O O Hf O O O O Hf Hf Hf O Hf O O O O O Hf O O O O O Hf O Hf Hf O Hf O O O Hf O Hf O O O O O Hf O O O Ge Ge O O O O O Ge Ge O O O O Ca O O O O Ca O Ge Ge", "tags": "1010001100100101101101001010101101011000111101100110110100011001010110001221222122211212222212121222111211211122111121211121212211112222212111211111111111111111111111", "positions_angstrom": [[6.638, 8.111, 10.922], [5.356, 6.507, 5.911], [5.332, 1.943, 9.263], [4.18, 5.397, 5.75], [1.628, 4.806, 5.679], [1.114, 8.47, 7.845], [4.18, 2.913, 9.911], [6.965, 3.917, 10.659], [8.049, 5.33, 6.123], [6.78, 2.412, 8.576], [9.903, 9.222, 12.564], [6.089, 2.103, 6.059], [2.906, 4.525, 7.974], [3.171, 3.076, 12.251], [0.042, 10.028, 6.047], [9.065, 3.957, 12.101], [6.997, 6.502, 10.955], [6.75, 5.894, 5.318], [3.408, 5.496, 9.156], [7.892, 9.116, 10.82], [1.043, 8.726, 6.253], [5.588, 8.255, 9.695], [2.514, 9.02, 5.694], [9.442, 9.755, 8.379], [0.085, 1.717, 9.616], [4.476, 9.098, 7.597], [5.733, 8.271, 12.252], [7.927, 3.803, 6.632], [5.7, 1.013, 10.545], [8.487, 1.21, 6.828], [8.578, 3.857, 10.546], [1.457, 2.4, 10.24], [0.017, 8.71, 9.003], [2.039, 6.351, 15.027], [3.513, 2.834, 6.038], [9.45, 1.805, 14.346], [0.872, 8.992, 11.952], [0.571, 7.324, 5.593], [4.574, 1.642, 6.411], [4.758, 7.742, 8.431], [2.774, 3.27, 10.666], [10.008, 0.507, 10.538], [7.177, 0.304, 12.584], [4.643, 0.121, 12.887], [0.358, 5.767, 6.032], [9.286, 2.693, 9.718], [0.932, 8.874, 10.347], [5.62, 6.753, 7.494], [9.351, 6.058, 8.558], [2.539, 4.87, 10.377], [9.09, 5.131, 9.788], [4.083, 9.208, 6.017], [4.976, 5.411, 9.631], [1.248, 6.376, 13.639], [9.804, 0.37, 7.251], [9.63, 7.428, 9.31], [4.896, 7.964, 5.292], [0.142, 5.61, 7.653], [4.504, 1.344, 8.015], [7.448, 6.365, 17.854], [1.416, 7.641, 12.699], [0.369, 1.413, 7.955], [4.37, 0.25, 5.593], [6.01, 5.229, 10.862], [9.456, 5.36, 5.296], [1.408, 4.985, 12.736], [3.315, 7.041, 8.598], [5.813, 1.04, 12.166], [4.526, 3.669, 12.96], [8.207, 6.273, 7.444], [3.06, 4.377, 6.351], [7.349, 2.369, 7.04], [8.472, 4.996, 19.09], [9.826, 5.222, 23.648], [6.329, 8.029, 23.703], [1.202, 0.534, 16.291], [1.079, 9.18, 23.272], [9.828, 10.472, 23.649], [8.076, 3.93, 23.277], [6.055, 6.251, 20.025], [1.078, 7.71, 21.882], [1.076, 5.186, 21.69], [2.826, 5.223, 23.644], [4.53, 5.877, 17.7], [10.308, 3.974, 19.369], [2.828, 1.347, 22.174], [2.828, 1.065, 19.974], [8.079, 9.179, 23.277], [6.324, 2.78, 23.704], [6.326, 1.343, 22.179], [1.077, 3.93, 23.272], [8.075, 2.459, 21.89], [6.04, 0.125, 15.155], [2.828, 6.597, 22.174], [1.18, 5.48, 19.62], [4.586, 10.436, 21.691], [2.491, 0.892, 14.885], [2.828, 8.033, 23.699], [4.583, 5.187, 21.692], [4.578, 3.93, 23.274], [6.896, 8.811, 17.056], [2.916, 6.414, 20.103], [1.136, 2.27, 19.478], [8.078, 7.71, 21.888], [9.049, 4.278, 17.121], [6.257, 1.225, 20.017], [8.076, 5.183, 21.694], [4.343, 4.985, 19.587], [5.731, 8.879, 14.062], [5.974, 7.682, 18.611], [4.58, 7.711, 21.886], [9.825, 1.344, 22.177], [1.304, 9.249, 17.158], [10.133, 5.914, 14.084], [5.479, 7.086, 15.424], [7.586, 1.075, 17.749], [8.077, 10.434, 21.694], [8.177, 0.129, 19.602], [6.327, 5.22, 23.651], [9.208, 9.225, 18.826], [5.14, 0.811, 17.764], [7.238, 5.18, 15.25], [1.076, 10.436, 21.69], [5.247, 5.161, 15.897], [9.83, 8.032, 23.7], [7.768, 7.175, 15.837], [4.581, 9.18, 23.275], [1.075, 2.459, 21.883], [-0.022, 7.988, 18.015], [6.45, 9.255, 19.702], [9.837, 1.278, 20.024], [9.886, 6.584, 19.781], [6.329, 6.594, 22.178], [4.578, 2.461, 21.884], [9.827, 6.595, 22.176], [6.328, 10.47, 23.653], [2.829, 10.473, 23.642], [1.215, 1.98, 17.568], [2.825, 2.783, 23.698], [4.75, 3.204, 18.948], [4.548, 10.416, 19.555], [7.391, 3.451, 19.228], [9.828, 2.782, 23.701], [1.325, 6.418, 17.845], [6.193, 2.371, 18.478], [3.093, 10.299, 13.67], [2.414, 3.896, 19.53], [8.041, 2.399, 14.942], [5.647, 2.502, 12.841], [1.939, 10.148, 12.402], [10.435, 3.182, 14.451], [7.819, 3.682, 16.057], [10.324, 4.375, 13.147], [9.997, 0.732, 15.428], [6.239, 3.387, 16.806], [4.215, 8.751, 18.473], [3.655, 8.92, 14.599], [0.49, 5.09, 16.173], [5.123, 4.978, 12.202], [9.652, 7.284, 16.451], [9.437, 1.312, 12.861], [4.316, 4.145, 14.512], [3.084, 7.732, 16.539], [7.622, 8.352, 14.377], [6.462, 10.529, 16.776], [8.808, 10.393, 11.802]]}, "run_times": ["melt and quench of 2 cells with the learned potential PET-MAD, 64 runs (166 atoms): 2,285 to 4,811 s each on 4 vCPUs (AMD EPYC, Intel Xeon).", "r²SCAN relaxation, 128 runs (166 atoms): 95 to 694 s each on 16 vCPUs (AMD EPYC, Intel Xeon).", "HSE06 single point, 4 runs (166 atoms): 393 to 558 s each on 16 vCPUs (AMD EPYC)."]}